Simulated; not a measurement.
{"formula": "Na2TlVBr6", "space_group": "P1", "property": "magnetic ordering temperature, exchange couplings and magnons", "method": {"name": "r²SCAN+U+rVV10 (U = 1 eV on V) fit to collinear orders' energies, with a classical Monte Carlo", "program": "The DFT code and UppASD 6.0.2", "known_error": "On oxides and fluorides with a U it was mostly too low, and came within a quarter of the measured ordering temperature for 7 of 9 in our first test but only 1 of 11 in a second, where it gave 0.1 to 2 times the measured one, and it was far too high for a ferromagnetic iodide."}, "notes": ["These values belong to the calculated collinear order, which may well not be the real one, and another order would have others.", "The couplings are from the energies of collinear orders, with the relaxed crystal held. 18 runs were made, in cells of up to 40 atoms. The k-meshes have 12 to 24 points.", "The Curie–Weiss temperature is much rougher than an ordering temperature, and can have the wrong sign where couplings compete.", "With the same couplings, quantum spins S would have mean-field and Curie–Weiss temperatures (S + 1)/S times as large as these classical ones.", "With a U the couplings and magnons may still be too strong. Classical spins order too low, which can hide that in the temperature.", "The values leave out spin–orbit coupling.", "The remaining notes are on the crystal's structure and ground state.", "In our tests on five chlorides and bromides, the gap in r²SCAN with a U was up to 1.5 eV too narrow.", "r²SCAN+U+rVV10 can choose the wrong magnetic order, or give one to a crystal that really has none.", "With a U, an order of the d orbitals can distort a crystal far more than it really does."], "caution": "Some of these results are doubtful; see the notes after them.", "structure": {"cell": {"a": 7.179, "b": 7.225, "c": 7.795, "alpha": 62.69, "beta": 62.83, "gamma": 60.4}, "sites": [["Na", "1a", 0, 0, 0], ["Na", "1a", 0.4772, 0.476, 0.5666], ["Tl", "1a", 0.1866, 0.1824, 0.4405], ["V", "1a", 0.6682, 0.6663, 0.9964], ["Br", "1a", 0.0389, 0.7338, 0.7799], ["Br", "1a", 0.2882, 0.6246, 0.231], ["Br", "1a", 0.4505, 0.0318, 0.777], ["Br", "1a", 0.628, 0.8492, 0.2315], ["Br", "1a", 0.744, 0.446, 0.7746], ["Br", "1a", 0.846, 0.2875, 0.2336]], "relaxed_in": "r²SCAN+U+rVV10 (U = 1 eV on V)", "starting_structure": "a calculated one from the Alexandria database"}, "values": {"curie_temperature_K": null}, "ground_state": {"method": "r²SCAN+U+rVV10", "program": "dft", "energy_above_hull_meV_per_atom": 55, "magnetic_order": "ferromagnetic", "kind_of_order_is_decided_in_this_method": false}, "notes_on_the_results": {"notes": ["The fit is too poor for any of the figures below to be given as a value. Such a misfit comes from couplings of more than two spins, from orbitals that are filled differently in different orders, or from longer couplings than could be fitted.", "They are fitted to E = −Σ J e·e over pairs of unit vectors, so a positive J favours parallel spins. There are 6 couplings, out to 7.8 Å, which take in those of longer bonds. Of the couplings, 3 are too small to tell from none, and taken as none. The fit misses the energies by 0.09 meV per spin, where those energies span 0.66 meV per spin. The spins are V 2.0 μB, by the orders' net moments.", "The chief couplings in meV, each with the first atom's number of such neighbours: V–V +0.08 (2 at 7.80 Å), +0.10 (2 at 7.83 Å), +0.08 (2 at 7.83 Å).", "All of one atom's couplings add up to: V +0.53 meV.", "In the model this order is stable against every small turn, so no spiral, canting or other order lies lower.", "In a classical Monte Carlo (UppASD) it orders at 1.5 K, against 2.0 K in mean field. The Curie–Weiss temperature is +2.0 K for these classical spins.", "Magnons, by UppASD's linear spin-wave theory without anisotropy: their band is 1.1 meV wide, and the stiffness D of ħω = Dq² is 3.9 meV Å², the geometric mean of three principal values that run from 2.2 to 12. That is an exchange stiffness A of 0.01 pJ/m.", "The remaining notes are on the crystal's structure and ground state.", "The crystal's relaxation began in space group R3 with 10 atoms in the primitive cell, and didn't keep that symmetry.", "The magnetic order is undecided, since the lowest states are too close to rank with confidence. The spins lie 7.2 Å or more apart and hardly couple, so they would be paramagnetic at all but the lowest temperatures.", "The gap depends on the order: in r²SCAN+U+rVV10 and on the same k-points, another state, with opposed spins and no net moment, has a gap that is 0.09 eV wider."]}, "run_times": {"this_property": ["r²SCAN+U+rVV10 single point, 18 runs (spin-polarised): from 11 s (20 atoms, 18 k-points) to 66 s (40 atoms, 12 k-points) on 16 vCPUs (Intel Xeon), summing to 7.8 min.", "UppASD, classical Heisenberg Monte Carlo temperature scan with the model's ground state and spin waves (1 spin and 3 couplings per cell, supercells of some thousands of spins): 21 s on 16 vCPUs (AMD EPYC).", "Together these used 2.2 vCPU-hours."]}}